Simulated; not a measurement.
{"formula": "La5IrAu2", "space_group": "Pbam", "property": "Mössbauer parameters", "of": {"nucleus": "197Au"}, "method": {"name": "r²SCAN", "program": "dft", "known_error": "Those of linear gold(I) were 11 to 38% too small, and those of square-planar gold(III) up to 1.9 mm/s off, most of all where the measured one is near zero."}, "notes": ["Spin–orbit coupling is left out, which can move the gradients at and beside Ir and Au. In our tests it moved some heavy elements' by next to nothing, and Bi's in Bi₂Se₃ by over half.", "The line was fitted to shifts from −1.47 to +2.45 mm/s, so one outside that range may be further off."], "caution": "The crystal's structure or ground state is in some doubt; see the notes after the results.", "values": {"sites": {"Au": {"isomer_shift_mm_per_s": null, "quadrupole_splitting_mm_per_s": -3.01, "Vzz_1e21_V_per_m2": -27.8, "asymmetry": 0.38, "Vzz_axis": "at 81° to its shortest bond (to La)"}}}, "structure": {"cell": {"a": 9.201, "b": 12.354, "c": 4.241}, "sites": [["La", "2a", 0, 0, 0], ["La", "4g", 0.144, 0.296, 0], ["La", "4h", 0.1784, 0.5796, 0.5], ["Ir", "2c", 0, 0.5, 0], ["Au", "4h", 0.0734, 0.8242, 0.5]], "relaxed_in": "r²SCAN", "starting_structure": "a calculated one from the Alexandria database"}, "ground_state": {"method": "r²SCAN", "program": "dft", "energy_above_hull_meV_per_atom": 16, "magnetic_order": "none"}, "notes_on_the_results": {"notes": ["The parameters are for atoms at rest. Velocities are for the γ ray of 77.3 keV. The splitting has the sign of eQVzz, for the ground level's tabulated quadrupole moment Q of +547 mb (Stone, IAEA, INDC(NDS)-0833, 2021).", "At Au the isomer shift comes out as +7.13 mm/s.", "By Löwdin's projections in the DFT code, Au's d orbitals hold 9.57 electrons, and dxy + dx²−y² − (dxz + dyz)/2 − dz² is −0.01, with z along the axis of Vzz. These counts move charge from anions to cations, so they compare only between sites with like neighbours, and to about 0.03 electron. A positive imbalance makes Vzz more positive, but uneven p orbitals, which aren't counted, often outweigh it.", "The isomer shift is against a source in Pt, from the density at the nucleus by a straight line that is fitted to the measured shifts of 12 sites. It misses those by nearly a fifth of their range, so the shift isn't given as a value.", "The remaining notes are on the crystal's structure and ground state.", "The crystal lies 16 meV per atom above another structure of this formula, one built by analogy with a form of La₅IrSb₂, in space group Pnma."]}, "run_times": {"this_property": ["r²SCAN single point with electric field gradients (16 atoms, 400 k-points): 3.8 min on 4 vCPUs (Intel Xeon).", "r²SCAN single point with electric field gradients on a coarser k-mesh as a check (16 atoms, 192 k-points): 3.0 min on 4 vCPUs (Intel Xeon).", "r²SCAN single point (16 atoms, 192 k-points): 30 s on 16 vCPUs (AMD EPYC).", "Together these used 35 vCPU-minutes."]}}